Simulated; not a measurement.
{"formula": "SrHfSi3O9", "space_group": "P-6c2", "property": "point defect", "of": {"defect": "N on O's site", "site": ["O", "6k", 0.419, 0.2912, 0.25]}, "method": {"name": "HSE06 supercell at one k-point, with the atoms held where r²SCAN left them after a search in PBEsol, and corrected for its size", "program": "VASP 6.6.1, with our DFT code for the band gap and the permittivities, and pydefect 0.10.1 for the correction"}, "notes": ["VASP then ran HSE06 on three of the defect's structures and on the perfect cell, with the atoms held. Those are the states that were stable in r²SCAN or might become so, and the hybrid hasn't tested any other charge. The valence-band top is the perfect cell's highest level, moved by r²SCAN's step from its k-point to the true top, and the gap of 6.5 eV is HSE06's by our DFT code. These values leave out spin–orbit coupling, which hardly changes the ground state's gap.", "Only the nearest neighbours are listed, so longer bonds may be left out.", "The remaining notes are on the crystal's structure and ground state.", "The gap in r²SCAN is typically 20 to 30% too narrow, by our tests."], "caution": "Some of these results are doubtful; see the notes after them.", "values": {"host_band_gap_eV": 6.54, "stable_charges": [0, -1], "further_charges_may_be_stable": true, "transition_levels": [{"charges": "0/-1", "above_valence_band_eV": 2.66, "below_conduction_band_eV": 3.89}]}, "structure": {"cell": {"a": 6.622, "c": 10.036}, "sites": [["Sr", "2a", 0, 0, 0], ["Hf", "2c", "1/3", "2/3", 0], ["Si", "6k", 0.4333, 0.052, 0.25], ["O", "6k", 0.419, 0.2912, 0.25], ["O", "12l", 0.0877, 0.394, 0.1157]], "relaxed_in": "r²SCAN", "starting_structure": "a guess, made by putting other elements into another crystal's structure, and relaxing or resizing it with learned potentials"}, "ground_state": {"method": "r²SCAN", "program": "our DFT code", "energy_above_hull_meV_per_atom": 2, "magnetic_order": "none"}, "notes_on_the_results": {"notes": ["Charges from +1 to −1 were calculated, in a supercell of 84 atoms whose images lie 10.0 Å apart. There, at one mean-value k-point, away from Γ, VASP relaxed ten defect structures with PBEsol, and then, with r²SCAN, the best at each charge that the defect held. A relaxation stops, often at its first step in the second functional, once it is predicted to gain under 4 meV more in the first or 8 meV in the second, and that gain is counted. One that runs out of steps may have up to 50 meV left. The size correction (after Kumagai and Oba) uses a static permittivity of 8.3. Of two sites it is on the one that is lowest at a charge of −1, by 0.40 eV in PBEsol. Its other charges were started only there, and on another site its levels may differ.", "The study in r²SCAN has these doubts. At a charge of +1, but for the move of the valence-band top to HSE06's, holes are bound hardly more deeply than in the perfect crystal, if at all, and may lie on the host. So that charge isn't counted. Whether a charge more positive than 0 is stable isn't known, since that turns on an energy that this method can't give. The hybrid ran only on its structures, so a level beside a charge of +1 isn't settled here either.", "As the Fermi level rises through the gap, the defect's charge goes from 0 to −1. (0/−1) lies 2.66 eV above the valence-band top and 3.89 eV below the conduction-band bottom. No positive state was found to be stable in the gap (though the crossing (+1/0) lies only 0.19 eV inside the valence band).", "Counting from the valence-band top, the study from r²SCAN's energies, in the same gap, has (+1/0) at 0.31 eV; (0/−1) at 2.69 eV. Not all of that study's levels are settled.", "At a charge of −1, it has 2 Si at 1.66 Å, where O had 2 Si at 1.63 Å. At a charge of 0, with one unpaired electron and 78% of the atoms' spin on one N, it has 2 Si at 1.72 Å, where O had 2 Si at 1.63 Å.", "At a charge of +1, HSE06 leaves a force of 1.2 eV/Å, net of any in the perfect cell, on an atom of a localised state that misses being stable by 0.19 eV, so that state might gain up to some tenths of an eV by relaxing.", "HSE06 often makes so wide a gap too narrow, by a few tenths of an eV or, in the widest, by over 2 eV, so levels may lie further from one edge or both than is given, and one just inside the true gap may be missed."], "on_the_method": {"known_error": "Only two deep acceptors' levels were checked, which were 0.06 and 0.13 eV deeper than measured."}}, "run_times": {"this_property": ["Our DFT code, r²SCAN single point (28 atoms, 48 k-points): 16 s on 4 vCPUs (Intel Xeon).", "Our DFT code, HSE06 single point with band energies (28 atoms, 18 k-points, bands at 1 k-point): 89 s on 16 vCPUs (Intel Xeon).", "Our DFT code, r²SCAN single point with band energies (28 atoms, 75 k-points, bands at 4 k-points): 23 s on 4 vCPUs (Intel Xeon).", "Our DFT code, r²SCAN DFPT Γ-point phonons, permittivity and Born charges with their ground state (28 atoms, 48 k-points, further k-points of its own for the field's response): 80 s on 16 vCPUs (AMD EPYC).", "pydefect, finite-size charge corrections, 11 runs: 2 to 3 s each on 4 vCPUs, summing to 32 s.", "Its runs, timed or not, include those on the perfect crystal, and the semilocal search for the defect's structures."]}}